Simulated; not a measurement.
{"material": "Ir(111) on B-ended TiB₂(0001) (aluminium diboride structure)", "family": "metal films on borides", "design": {"metal": "Ir(111)", "substrate": "TiB2(0001):B"}, "interface": "Ir(111) on B-ended TiB₂(0001) (aluminium diboride structure)", "metal_structure": "fcc", "model": "A clean film on a clean face, at 0 K. It is strained to a common cell with at least six of its atoms to a layer, and never to a smaller one or a multiple of that, even where the two lattices match, so it usually meets the face at many different sites. The work of adhesion is the work to part them, or twice the metal's surface energy if that is less. The contact angle follows from it by the Young–Dupré equation.", "method": "r²SCAN+rVV10 with PAW at 450 eV, in the DFT code. The learned potential PET-MAD searched for the face's reconstruction and the film's placing, and DFT relaxed the lowest that it found, with the ceramic's lower half held and the film's outer layers rigid. There is no dipole correction. Each material's crystal and surface energy, and an insulator's band edges, were calculated once beforehand, and aren't among this design's timed runs.", "check_against_measurements": {"summary": "The work of adhesion was compared with published wetting, mostly read at second hand (Samsonov 1973, Passerone 2006 and 2007, and others). Nearly all is of liquid drops, whose works were divided by 0.78, the median ratio of the liquids' measured tensions to the calculated surface energies. On 18 pairs, changes were 1.21 J/m² off, against 1.36 for predicting none. All 18 were calculated to wet fully, though 13 were measured at over 90°, perhaps on oxidised faces. Each value is then twice the metal's surface energy, whatever the substrate. With one disputed pair, Cu on TiB₂, the method is no better than predicting no change. The height is unchecked. Those pairs are all on TiB₂, ZrB₂ and HfB₂, so the other borides are unchecked, as are films of Sb, Bi and compounds.", "properties": {"work of adhesion": {"bar": "missed, with an error in a change of 1.21 J/m² where at most 0.45 was allowed, and 55% of signs right where 80% were needed", "least_change_taken_as_resolved": "1.3 J/m²"}}}, "work_of_adhesion_J_per_m2": 4.8, "work_to_part_J_per_m2": 4.8, "work_to_part_before_sides_relax_J_per_m2": 5.04, "work_to_part_by_PET_MAD_J_per_m2": 3.75, "contact_angle_degrees": 49, "metal_surface_energy_J_per_m2": 2.91, "ceramic_surface_energy_mean_of_both_faces_J_per_m2": 4.68, "first_layer_above_highest_ceramic_atom_angstrom": 1.87, "first_layer_to_nearest_ceramic_atom": {"Ir–Ti": {"least_angstrom": 3.56, "mean_angstrom": 3.77}, "Ir–B": {"least_angstrom": 2.15, "mean_angstrom": 2.19}}, "area_angstrom2": 55.4, "film_principal_strains": [-0.0168, -0.0168], "angle_as_laid_between_film_shortest_in_plane_bond_and_face_shortest_repeat_degrees": 19.1, "k_mesh": [4, 4, 1], "structure_relaxed_by_PET_MAD": {"cell_angstrom": [[-7.556, 2.618, 0.0], [1.511, -7.853, 0.0], [0.0, 0.0, 27.66]], "elements": ["Ti", "Ti", "Ti", "Ti", "Ti", "Ti", "Ti", "B", "B", "B", "B", "B", "B", "B", "B", "B", "B", "B", "B", "B", "B", "Ti", "Ti", "Ti", "Ti", "Ti", "Ti", "Ti", "B", "B", "B", "B", "B", "B", "B", "B", "B", "B", "B", "B", "B", "B", "Ti", "Ti", "Ti", "Ti", "Ti", "Ti", "Ti", "B", "B", "B", "B", "B", "B", "B", "B", "B", "B", "B", "B", "B", "B", "Ir", "Ir", "Ir", "Ir", "Ir", "Ir", "Ir", "Ir", "Ir", "Ir", "Ir", "Ir", "Ir", "Ir", "Ir", "Ir", "Ir", "Ir", "Ir", "Ir", "Ir", "Ir", "Ir", "Ir", "Ir", "Ir", "Ir", "Ir", "Ir", "Ir", "Ir", "Ir", "Ir", "Ir", "Ir", "Ir"], "positions_angstrom": [[-3.022, -5.235, 5.5], [-4.534, -2.617, 5.5], [-6.045, 0.0, 5.5], [0.0, -5.235, 5.5], [-1.511, -2.617, 5.5], [-3.022, 0.0, 5.5], [-6.045, -5.235, 5.5], [-3.022, -3.49, 7.03], [-4.534, -0.872, 7.03], [-6.045, 1.745, 7.03], [0.0, -3.49, 7.03], [-1.511, -0.872, 7.03], [-1.511, -6.108, 7.03], [-6.045, -3.49, 7.03], [-1.511, -4.363, 7.03], [-3.022, -1.745, 7.03], [-4.534, 0.873, 7.03], [-6.045, -1.745, 7.03], [0.0, -1.745, 7.03], [0.0, -6.98, 7.03], [-4.534, -4.363, 7.03], [-3.022, -5.235, 8.648], [-4.534, -2.618, 8.648], [-6.045, -0.0, 8.648], [-0.0, -5.235, 8.648], [-1.511, -2.618, 8.648], [-3.022, -0.0, 8.648], [0.0, 0.0, 8.648], [-3.023, -3.494, 10.256], [-4.532, -0.868, 10.265], [-6.04, 1.742, 10.265], [0.004, -3.49, 10.255], [-1.512, -0.87, 10.255], [-1.514, -6.11, 10.265], [-6.044, -3.49, 10.262], [-1.514, -4.364, 10.263], [-3.021, -1.741, 10.263], [-4.532, 0.873, 10.27], [-6.043, -1.741, 10.252], [0.005, -1.747, 10.264], [-0.003, -6.981, 10.254], [-4.53, -4.366, 10.253], [-3.018, -5.239, 11.911], [-4.528, -2.617, 11.852], [-6.04, 0.003, 11.908], [-0.0, -5.232, 11.853], [-1.509, -2.618, 11.848], [-3.024, 0.0, 11.91], [0.002, -0.003, 11.853], [-3.024, -3.476, 13.394], [-4.554, -0.916, 13.491], [-6.068, 1.784, 13.488], [-0.008, -3.504, 13.392], [-1.493, -0.879, 13.388], [-1.462, -6.111, 13.488], [-6.043, -3.492, 13.53], [-1.503, -4.352, 13.499], [-3.01, -1.758, 13.499], [-4.533, 0.87, 13.557], [-6.056, -1.758, 13.366], [-0.012, -1.752, 13.507], [0.02, -6.99, 13.372], [-4.534, -4.345, 13.369], [-2.053, -8.178, 15.41], [-3.03, -2.901, 15.505], [-7.069, -6.383, 15.502], [-2.471, -5.511, 15.395], [-8.063, -1.146, 15.504], [-4.573, -7.21, 15.408], [-7.559, -3.805, 15.457], [-5.584, -2.009, 15.454], [-5.018, -4.615, 15.453], [-3.54, -8.416, 17.723], [-4.544, -3.182, 17.745], [-1.014, -9.285, 17.747], [-4.033, -5.8, 17.723], [-2.032, -4.059, 17.748], [-6.049, -7.553, 17.747], [-1.522, -6.68, 17.723], [-7.064, -2.316, 17.745], [-6.554, -4.931, 17.745], [-6.557, -0.858, 19.946], [-6.054, -3.475, 19.946], [-4.038, -1.73, 19.946], [-5.55, -6.093, 19.946], [-3.535, -4.348, 19.946], [-1.52, -2.603, 19.946], [-3.031, -6.965, 19.946], [-1.016, -5.22, 19.946], [-0.512, -7.838, 19.946], [-2.023, -8.129, 22.16], [-3.031, -2.894, 22.16], [-7.061, -6.384, 22.16], [-2.527, -5.511, 22.16], [-8.068, -1.148, 22.16], [-4.542, -7.256, 22.16], [-7.565, -3.766, 22.16], [-5.55, -2.021, 22.16], [-5.046, -4.639, 22.16]]}, "structure_relaxed_by_DFT": {"cell_angstrom": [[-7.556, 2.618, 0.0], [1.511, -7.853, 0.0], [0.0, 0.0, 27.66]], "elements": ["Ti", "Ti", "Ti", "Ti", "Ti", "Ti", "Ti", "B", "B", "B", "B", "B", "B", "B", "B", "B", "B", "B", "B", "B", "B", "Ti", "Ti", "Ti", "Ti", "Ti", "Ti", "Ti", "B", "B", "B", "B", "B", "B", "B", "B", "B", "B", "B", "B", "B", "B", "Ti", "Ti", "Ti", "Ti", "Ti", "Ti", "Ti", "B", "B", "B", "B", "B", "B", "B", "B", "B", "B", "B", "B", "B", "B", "Ir", "Ir", "Ir", "Ir", "Ir", "Ir", "Ir", "Ir", "Ir", "Ir", "Ir", "Ir", "Ir", "Ir", "Ir", "Ir", "Ir", "Ir", "Ir", "Ir", "Ir", "Ir", "Ir", "Ir", "Ir", "Ir", "Ir", "Ir", "Ir", "Ir", "Ir", "Ir", "Ir", "Ir", "Ir", "Ir"], "positions_angstrom": [[-3.022, -5.235, 5.5], [-4.534, -2.617, 5.5], [-6.045, 0.0, 5.5], [0.0, -5.235, 5.5], [-1.511, -2.617, 5.5], [-3.022, 0.0, 5.5], [-6.045, -5.235, 5.5], [-3.022, -3.49, 7.03], [-4.534, -0.872, 7.03], [-6.045, 1.745, 7.03], [0.0, -3.49, 7.03], [-1.511, -0.872, 7.03], [-1.511, -6.108, 7.03], [-6.045, -3.49, 7.03], [-1.511, -4.363, 7.03], [-3.022, -1.745, 7.03], [-4.534, 0.873, 7.03], [-6.045, -1.745, 7.03], [0.0, -1.745, 7.03], [0.0, -6.98, 7.03], [-4.534, -4.363, 7.03], [-3.022, -5.235, 8.648], [-4.534, -2.618, 8.648], [-6.045, 0.0, 8.648], [0.0, -5.235, 8.648], [-1.511, -2.618, 8.648], [-3.022, 0.0, 8.648], [0.0, 0.0, 8.648], [-3.026, -3.49, 10.248], [-4.535, -0.868, 10.255], [-6.043, 1.744, 10.256], [0.001, -3.491, 10.248], [-1.512, -0.869, 10.248], [-1.515, -6.109, 10.256], [-6.046, -3.489, 10.25], [-1.515, -4.362, 10.252], [-3.021, -1.742, 10.252], [-4.534, 0.873, 10.26], [-6.043, -1.74, 10.248], [0.0, -1.747, 10.252], [-0.006, -6.98, 10.248], [-4.532, -4.367, 10.248], [-3.03, -5.244, 11.888], [-4.526, -2.614, 11.838], [-6.034, 0.001, 11.888], [-0.009, -5.227, 11.838], [-1.513, -2.617, 11.839], [-3.029, 0.012, 11.888], [-0.003, -0.008, 11.838], [-3.029, -3.473, 13.375], [-4.558, -0.908, 13.478], [-6.068, 1.785, 13.477], [-0.012, -3.5, 13.374], [-1.497, -0.873, 13.374], [-1.469, -6.108, 13.478], [-6.047, -3.488, 13.498], [-1.508, -4.352, 13.477], [-3.018, -1.752, 13.476], [-4.536, 0.875, 13.566], [-6.054, -1.761, 13.347], [-0.012, -1.744, 13.477], [0.017, -6.976, 13.348], [-4.548, -4.346, 13.349], [-2.05, -8.192, 15.405], [-3.027, -2.905, 15.474], [-7.067, -6.39, 15.475], [-2.461, -5.508, 15.397], [-8.062, -1.147, 15.476], [-4.579, -7.209, 15.403], [-7.556, -3.816, 15.431], [-5.588, -2.014, 15.431], [-5.011, -4.615, 15.434], [-3.529, -8.43, 17.673], [-4.54, -3.197, 17.697], [-1.008, -9.291, 17.695], [-4.037, -5.813, 17.672], [-2.03, -4.065, 17.694], [-6.044, -7.564, 17.695], [-1.516, -6.68, 17.671], [-7.054, -2.321, 17.697], [-6.556, -4.933, 17.697], [-6.556, -0.863, 19.894], [-6.053, -3.48, 19.894], [-4.037, -1.735, 19.894], [-5.549, -6.098, 19.894], [-3.534, -4.353, 19.894], [-1.519, -2.608, 19.894], [-3.03, -6.97, 19.894], [-1.015, -5.225, 19.894], [-0.511, -7.843, 19.894], [-2.022, -8.134, 22.107], [-3.03, -2.899, 22.107], [-7.06, -6.389, 22.107], [-2.526, -5.516, 22.107], [-8.068, -1.154, 22.107], [-4.541, -7.261, 22.107], [-7.564, -3.771, 22.107], [-5.549, -2.026, 22.107], [-5.045, -4.644, 22.107]]}, "run_times": ["search of a film's placings with PET-MAD (99 atoms): 48 s on 16 vCPUs (Intel Xeon).", "r²SCAN+rVV10 relaxation of a slab, 5 runs (36 to 99 atoms): 43 to 299 s each on 16 vCPUs (Intel Xeon)."]}